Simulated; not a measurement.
{"formula": "YPuO2Te", "space_group": "I4mm", "property": "orbital make-up of the electronic states", "method": {"name": "r²SCAN, with Löwdin's projections of the states", "program": "our DFT code", "known_error": "In our tests on 61 crystals, our DFT code and VASP agreed within 0.05 eV on a centre and 1 point on a share nine times in ten, but another choice of orbitals often changes a share by 10 to 60% of itself, and typically moves a centre by 0.1 eV, or by 0.3 for an early metal's d and 0.7 for a metal's p."}, "notes": ["Our DFT code projects the states on free atoms' orbitals, made orthogonal by Löwdin's method, and our own script averages over energy, so counts and shares are approximate.", "A shell's centre is the mean energy of the middle 80% of its filled states, over all its element's atoms, and its marks are the means around their 10% and 90% points. Its count includes its share of the bonds, so a formally empty shell has one too.", "What a shell has below the lowest energy that is counted, as in the 2s bands of N, O and F, is left out, so its count can be short.", "Energies are from the valence-band top, and states are counted down to −12 eV, or −17 for Te 5s. A shell may have gaps between its marks, so its centre is a mean and needn't be a level. Weight in a distant band can pull a mark far out, and the centre too.", "In reality the 5f states of Pu are much changed by spin–orbit coupling and by correlation, which are left out, so their figures are only a rough guide.", "The shares of the highest filled and the lowest empty state are means over any states that are degenerate with them. Those within 0.3 eV can differ, since a flatter band nearby can outweigh that state.", "The rest of the states lies in shells that aren't named, such as most elements' outer s, or in no orbital, as between the atoms. Most metals' empty p shells aren't projected on, so their neighbours' counts and shares take in part of that weight.", "The d shells of Y and Pu are wide enough to take in part of the neighbours' states, so their weight in the filled states can be too high.", "These states are calculated without spin–orbit coupling, which would split Te 5p.", "The remaining notes are on the crystal's structure and ground state.", "A partly filled 5f shell has several states in r²SCAN, and a calculation can end in one that is up to 0.1 eV per atom above the lowest, with another gap and another ranking of the magnetic orders.", "r²SCAN puts the filled 5f levels of plutonium too high and the empty ones too low, so the real gap may be much wider than r²SCAN's, as it was by 1.5 to 2 eV in our tests of three dioxides.", "r²SCAN can choose the wrong magnetic order, or give one to a crystal that really has none."], "caution": "The crystal's structure or ground state is in some doubt; see the notes after the results.", "structure": {"cell": {"a": 3.964, "c": 12.64}, "sites": [["Y", "2a", 0, 0, 0], ["Pu", "2a", 0, 0, 0.3191], ["O", "4b", 0, 0.5, 0.4152], ["Te", "2a", 0, 0, 0.6598]], "relaxed_in": "r²SCAN", "starting_structure": "a calculated one from the Alexandria database"}, "values": {"filled_shells": {"Y 4d": {"electrons_per_atom": 1.4, "centre_eV": -4.79, "lower_mark_eV": -7.2, "upper_mark_eV": -2.2}, "Pu 6d": {"electrons_per_atom": 1.6, "centre_eV": -4.94, "lower_mark_eV": -9.4, "upper_mark_eV": -2.0}, "Pu 5f": {"electrons_per_atom": 5.3, "centre_eV": -1.03, "lower_mark_eV": -3.1, "upper_mark_eV": -0.2}, "O 2p": {"electrons_per_atom": 4.8, "centre_eV": -4.97, "lower_mark_eV": -5.9, "upper_mark_eV": -3.5}, "Te 5s": {"electrons_per_atom": 1.6, "centre_eV": -11.32, "lower_mark_eV": -11.7, "upper_mark_eV": -9.9}, "Te 5p": {"electrons_per_atom": 4.6, "centre_eV": -2.79, "lower_mark_eV": -4.4, "upper_mark_eV": -1.4}}, "shares_within_0.3_eV_of_the_valence_band_top_percent": {"Pu 5f": 89, "Te 5p": 3, "Pu 6d": 2, "O 2p": 2, "Y 4d": 2, "the rest": 2}, "shares_within_0.3_eV_of_the_conduction_band_bottom_percent": {"Pu 5f": 88, "Pu 6d": 4, "O 2p": 3, "Te 5p": 2, "Y 4d": 2, "the rest": 1}, "shares_of_the_highest_filled_state_percent": {"Pu 5f": 87, "Te 5p": 6, "O 2p": 2, "Y 4d": 2, "Pu 6d": 2, "the rest": 1}, "shares_of_the_lowest_empty_state_percent": {"Pu 5f": 83, "Pu 6d": 8, "Te 5p": 3, "Y 4d": 2, "O 2p": 1, "the rest": 2}, "other_spins_edge_below_the_valence_band_top_eV": 1.02, "other_spins_edge_above_the_conduction_band_bottom_eV": 0.9, "top_and_bottom_have_opposite_spins": false}, "ground_state": {"method": "r²SCAN", "program": "our DFT code", "energy_above_hull_meV_per_atom": 4, "magnetic_order": "ferromagnetic", "kind_of_order_is_decided_in_this_method": false}, "notes_on_the_results": {"notes": ["The remaining notes are on the crystal's structure and ground state.", "The ground state's moments on plutonium are the spins alone, without the orbital moments that spin–orbit coupling brings. The real moments on plutonium, and their order, may be quite different, or they may vanish.", "A distortion to a lower symmetry strains the crystal by up to 0.5% and shifts atoms by up to 0.06 Å, which is averaged out in the structure that is given."]}, "run_times": {"this_property": ["Our DFT code, r²SCAN single point with density of states (10 atoms, 256 k-points, 1,800-point k-mesh for the density of states, spin-polarised): 6.9 min on 16 vCPUs (Intel Xeon)."]}}